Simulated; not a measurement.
{"formula": "Li6Ge2O7", "space_group": "P2_1/c", "property": "electric field gradients and quadrupole couplings", "method": {"name": "r²SCAN", "program": "dft", "known_error": "In our tests on 74 crystals, 83 quadrupole couplings of various elements lay typically 10% from the measured ones, and within 25% four times in five, though small ones can be far off."}, "notes": ["The gradients are for atoms at rest. Vzz is the tensor's principal value of largest size. A coupling is the size of eQVzz/h, for the isotope's tabulated quadrupole moment Q (Stone, IAEA, INDC(NDS)-0833, 2021). A site's number counts its element's sites in the structure's order.", "The remaining notes are on the crystal's structure and ground state.", "The gap in r²SCAN is typically 20 to 30% too narrow, by our tests."], "structure": {"cell": {"a": 8.054, "b": 5.271, "c": 15.931, "beta": 117.36}, "sites": [["Li", "4e", 0.0079, 0.1936, 0.4568], ["Li", "4e", 0.1267, 0.6677, 0.257], ["Li", "4e", 0.1764, 0.0138, 0.3788], ["Li", "4e", 0.2604, 0.6471, 0.4844], ["Li", "4e", 0.3451, 0.1292, 0.8842], ["Li", "4e", 0.3987, 0.7121, 0.195], ["Ge", "4e", 0.1568, 0.1712, 0.1696], ["Ge", "4e", 0.44, 0.1488, 0.5871], ["O", "4e", 0.0198, 0.6773, 0.9288], ["O", "4e", 0.1291, 0.2285, 0.7675], ["O", "4e", 0.1609, 0.6564, 0.6605], ["O", "4e", 0.2671, 0.2219, 0.9825], ["O", "4e", 0.3362, 0.7311, 0.3802], ["O", "4e", 0.3826, 0.2115, 0.6845], ["O", "4e", 0.4431, 0.6802, 0.0894]], "relaxed_in": "r²SCAN", "starting_structure": "a calculated one from the Materials Project"}, "values": {"sites": {"Li1": {"Vzz_1e21_V_per_m2": -0.137, "asymmetry": 0.59, "Vzz_axis": "at 14° to its shortest bond (to O)", "isotope": "7Li", "quadrupole_coupling_size_MHz": 0.132, "highest_NQR_line_MHz": 0.07}, "Li2": {"Vzz_1e21_V_per_m2": 0.19, "asymmetry": 0.29, "Vzz_axis": "at 72° to its shortest bond (to O)", "isotope": "7Li", "quadrupole_coupling_size_MHz": 0.183, "highest_NQR_line_MHz": 0.093}, "Li3": {"Vzz_1e21_V_per_m2": 0.17, "asymmetry": 0.19, "Vzz_axis": "at 68° to its shortest bond (to O)", "isotope": "7Li", "quadrupole_coupling_size_MHz": 0.164, "highest_NQR_line_MHz": 0.083}, "Li4": {"Vzz_1e21_V_per_m2": 0.145, "asymmetry": 0.6, "Vzz_axis": "towards a neighbouring O", "isotope": "7Li", "quadrupole_coupling_size_MHz": 0.14, "highest_NQR_line_MHz": 0.074}, "Li5": {"Vzz_1e21_V_per_m2": -0.157, "asymmetry": 0.75, "Vzz_axis": "at 18° to its shortest bond (to O)", "isotope": "7Li", "quadrupole_coupling_size_MHz": 0.152, "highest_NQR_line_MHz": 0.083}, "Li6": {"Vzz_1e21_V_per_m2": 0.27, "asymmetry": 0.26, "Vzz_axis": "at 84° to its shortest bond (to O)", "isotope": "7Li", "quadrupole_coupling_size_MHz": 0.258, "highest_NQR_line_MHz": 0.13}, "Ge1": {"Vzz_1e21_V_per_m2": 8.83, "asymmetry": 0.49, "isotope": "73Ge", "quadrupole_coupling_size_MHz": 41.9, "highest_NQR_line_MHz": 6.84}, "Ge2": {"Vzz_1e21_V_per_m2": 10.4, "asymmetry": 0.2, "isotope": "73Ge", "quadrupole_coupling_size_MHz": 49.4, "highest_NQR_line_MHz": 8.21}, "O1": {"Vzz_1e21_V_per_m2": 8.61, "asymmetry": 0.04, "isotope": "17O", "quadrupole_coupling_size_MHz": 5.33, "highest_NQR_line_MHz": 1.6}, "O2": {"Vzz_1e21_V_per_m2": 8.43, "asymmetry": 0.1, "isotope": "17O", "quadrupole_coupling_size_MHz": 5.22, "highest_NQR_line_MHz": 1.56}, "O3": {"Vzz_1e21_V_per_m2": 9.69, "asymmetry": 0.1, "isotope": "17O", "quadrupole_coupling_size_MHz": 6.0, "highest_NQR_line_MHz": 1.8}, "O4": {"Vzz_1e21_V_per_m2": 9.32, "asymmetry": 0.15, "isotope": "17O", "quadrupole_coupling_size_MHz": 5.77, "highest_NQR_line_MHz": 1.72}, "O5": {"Vzz_1e21_V_per_m2": 9.37, "asymmetry": 0.1, "isotope": "17O", "quadrupole_coupling_size_MHz": 5.8, "highest_NQR_line_MHz": 1.74}, "O6": {"Vzz_1e21_V_per_m2": 9.52, "asymmetry": 0.63, "isotope": "17O", "quadrupole_coupling_size_MHz": 5.9, "highest_NQR_line_MHz": 1.66}, "O7": {"Vzz_1e21_V_per_m2": 9.53, "asymmetry": 0.07, "isotope": "17O", "quadrupole_coupling_size_MHz": 5.9, "highest_NQR_line_MHz": 1.77}}}, "ground_state": {"method": "r²SCAN", "program": "dft", "energy_above_hull_meV_per_atom": 6, "magnetic_order": "none"}, "run_times": {"this_property": ["r²SCAN single point with electric field gradients (60 atoms, 72 k-points): 20 s on 16 vCPUs (AMD EPYC)."]}}